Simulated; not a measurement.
{"series": "Light impurities in Ti, between the sites", "what_changes": "the guest", "about": "These values are gathered from the members' own records, and the series may have further members that aren't given here. A pair of members is compared in the methods that have both. The methods disagree on it if two put it in opposite orders, each by more than any stated margin, and it's otherwise too close to tell if one is within that margin. Signs are counted likewise. A percentage is null where the mean size is within the margin. Agreement between methods doesn't show that they're right.", "quantities": [{"quantity": "the static solution energy from the guest's element, in eV", "methods_and_checks": [{"for": ["H"], "about": "Calculated in VASP, in an ideal crystal, at r²SCAN's structures, which began from learned potentials' searches. The other methods are single points. A check against measurements of hydrogen in metals met our marks for the heats of solution, solubilities and vacancies' binding or dissociation energies."}, {"for": ["He"], "about": "Calculated in VASP, in an ideal crystal, at r²SCAN's structures, which began from learned potentials' searches. The other methods are single points. A check against measurements of helium in metals had too few cases for a verdict."}, {"for": ["B", "C", "N", "O"], "about": "Calculated in VASP, in an ideal crystal, at r²SCAN's structures, which began from learned potentials' searches. The other methods are single points. A check against measurements of B, C, N or O in metals missed our marks for the heats of solution."}, {"for": ["F", "P", "S", "Cl", "Ar", "Br"], "about": "Calculated in VASP, in an ideal crystal, at r²SCAN's structures, which began from learned potentials' searches. The other methods are single points. We found no sound measurement for this sort of guest and host, so these values are unchecked."}], "members": [{"member": "H", "note": "The guest's element is taken as H₂ gas.", "r²SCAN": -0.53, "r²SCAN+rVV10": -0.56, "PBEsol": -0.59, "RPBE": -0.29}, {"member": "He", "note": "The guest's element is taken as He gas.", "r²SCAN": 2.85, "r²SCAN+rVV10": 2.84, "PBEsol": 2.71, "RPBE": 2.99}, {"member": "B", "note": "The guest's element is taken as α-rhombohedral B.", "r²SCAN": -0.41, "r²SCAN+rVV10": -0.39, "PBEsol": -0.19, "RPBE": -0.33}, {"member": "C", "note": "The guest's element is taken as diamond, which is not its standard state.", "r²SCAN": -1.95, "r²SCAN+rVV10": -1.94, "PBEsol": -1.64, "RPBE": -1.69}, {"member": "N", "note": "The guest's element is taken as N₂ gas.", "r²SCAN": -4.23, "r²SCAN+rVV10": -4.37, "PBEsol": -4.14, "RPBE": -3.39}, {"member": "O", "note": "The guest's element is taken as O₂ gas.", "r²SCAN": -6.05, "r²SCAN+rVV10": -6.19, "PBEsol": -5.84, "RPBE": -5.09}, {"member": "F", "note": "The guest's element is taken as F₂ gas.", "r²SCAN": -3.97, "r²SCAN+rVV10": -4.07, "PBEsol": -3.55, "RPBE": -3.07}, {"member": "P", "note": "The guest's element is taken as P₂ gas, which is not its standard state.", "r²SCAN": -2.12, "r²SCAN+rVV10": -2.26, "PBEsol": -2.12, "RPBE": -1.63}, {"member": "S", "note": "The guest's element is taken as S₂ gas, which is not its standard state.", "r²SCAN": -2.67, "r²SCAN+rVV10": -2.83, "PBEsol": -2.75, "RPBE": -2.1}, {"member": "Cl", "note": "The guest's element is taken as Cl₂ gas.", "r²SCAN": -0.68, "r²SCAN+rVV10": -0.84, "PBEsol": -0.72, "RPBE": -0.01}, {"member": "Ar", "note": "The guest's element is taken as Ar gas.", "r²SCAN": 6.12, "r²SCAN+rVV10": 5.96, "PBEsol": 5.72, "RPBE": 6.63}, {"member": "Br", "note": "The guest's element is taken as Br₂ gas, which is not its standard state.", "r²SCAN": 1.27, "r²SCAN+rVV10": 1.11, "PBEsol": 1.11, "RPBE": 1.77}], "agreement": {"margin": 0.03, "all methods": {"on_each_member's_sign": {"agree": 11, "disagree": 0, "too_close_to_tell": 1}, "on_each_pair's_order": {"agree": 62, "disagree": 4}}, "r²SCAN+rVV10 against r²SCAN": {"on_each_member's_sign": {"agree": 12, "disagree": 0}, "on_each_pair's_order": {"agree": 66, "disagree": 0}, "mean_difference": -0.0975, "mean_absolute_difference_as_percent_of_the_mean_size": 3.7, "mean_absolute_difference_in_changes_between_members_as_percent_of_their_mean_size": 2.1}, "PBEsol against r²SCAN": {"on_each_member's_sign": {"agree": 12, "disagree": 0}, "on_each_pair's_order": {"agree": 66, "disagree": 0}, "mean_difference": 0.0308, "mean_absolute_difference_as_percent_of_the_mean_size": 6.5, "mean_absolute_difference_in_changes_between_members_as_percent_of_their_mean_size": 7.0}, "RPBE against r²SCAN": {"on_each_member's_sign": {"agree": 11, "disagree": 0, "too_close_to_tell": 1}, "on_each_pair's_order": {"agree": 62, "disagree": 4}, "mean_difference": 0.513, "mean_absolute_difference_as_percent_of_the_mean_size": 18.8, "mean_absolute_difference_in_changes_between_members_as_percent_of_their_mean_size": 9.1}}}, {"quantity": "the static migration barrier in the easiest direction, in eV", "methods_and_checks": [{"for": ["H"], "about": "Calculated in VASP, in an ideal crystal, at r²SCAN's structures, which began from learned potentials' searches. The other methods are single points. A check against measurements of hydrogen in metals missed our marks for the activation energies."}, {"for": ["He", "F", "P", "S", "Cl", "Ar", "Br"], "about": "Calculated in VASP, in an ideal crystal, at r²SCAN's structures, which began from learned potentials' searches. The other methods are single points. We found no sound measurement for this sort of guest and host, so these values are unchecked."}, {"for": ["B", "C", "N", "O"], "about": "Calculated in VASP, in an ideal crystal, at r²SCAN's structures, which began from learned potentials' searches. The other methods are single points. A check against measurements of B, C, N or O in metals missed our marks for the diffusivities."}], "members": [{"member": "H", "r²SCAN": 0.55, "r²SCAN+rVV10": 0.57, "PBEsol": 0.55, "RPBE": 0.47}, {"member": "He", "r²SCAN": 0.35, "r²SCAN+rVV10": 0.36, "PBEsol": 0.34, "RPBE": 0.3}, {"member": "B", "r²SCAN": 1.28, "r²SCAN+rVV10": 1.27, "PBEsol": 1.06, "RPBE": 1.22}, {"member": "C", "r²SCAN": 1.98, "r²SCAN+rVV10": 1.99, "PBEsol": 1.74, "RPBE": 1.85}, {"member": "N", "r²SCAN": 2.48, "r²SCAN+rVV10": 2.51, "PBEsol": 2.35, "RPBE": 2.28}, {"member": "O", "r²SCAN": 2.25, "r²SCAN+rVV10": 2.3, "PBEsol": 2.2, "RPBE": 1.93}, {"member": "F", "r²SCAN": 1.52, "r²SCAN+rVV10": 1.57, "PBEsol": 1.4, "RPBE": 1.21}, {"member": "P", "note": "With vacancies in equilibrium, r²SCAN has only about 10^-6 of the guests as interstitials at 400 °C.", "r²SCAN": 0.76, "r²SCAN+rVV10": 0.74, "PBEsol": 0.48, "RPBE": 0.76}, {"member": "S", "r²SCAN": 1.18, "r²SCAN+rVV10": 1.17, "PBEsol": 0.98, "RPBE": 1.13}, {"member": "Cl", "r²SCAN": 1.25, "r²SCAN+rVV10": 1.25, "PBEsol": 1.07, "RPBE": 1.15}, {"member": "Ar", "note": "With vacancies in equilibrium, r²SCAN has only about 10^-4 of the guests as interstitials at 400 °C.", "r²SCAN": 0.93, "r²SCAN+rVV10": 0.96, "PBEsol": 0.85, "RPBE": 0.75}, {"member": "Br", "note": "With vacancies in equilibrium, r²SCAN has only about 10^-4 of the guests as interstitials at 400 °C. Its own record lists a doubt.", "r²SCAN": 0.7, "r²SCAN+rVV10": 0.7, "PBEsol": 0.55, "RPBE": 0.65}], "agreement": {"margin": 0.03, "all methods": {"on_each_member's_sign": {"agree": 12, "disagree": 0}, "on_each_pair's_order": {"agree": 59, "disagree": 2, "too_close_to_tell": 5}}, "r²SCAN+rVV10 against r²SCAN": {"on_each_member's_sign": {"agree": 12, "disagree": 0}, "on_each_pair's_order": {"agree": 65, "disagree": 0, "too_close_to_tell": 1}, "mean_difference": 0.0133, "mean_absolute_difference_as_percent_of_the_mean_size": 1.6, "mean_absolute_difference_in_changes_between_members_as_percent_of_their_mean_size": 3.4}, "PBEsol against r²SCAN": {"on_each_member's_sign": {"agree": 12, "disagree": 0}, "on_each_pair's_order": {"agree": 62, "disagree": 2, "too_close_to_tell": 2}, "mean_difference": -0.138, "mean_absolute_difference_as_percent_of_the_mean_size": 10.9, "mean_absolute_difference_in_changes_between_members_as_percent_of_their_mean_size": 13.6}, "RPBE against r²SCAN": {"on_each_member's_sign": {"agree": 12, "disagree": 0}, "on_each_pair's_order": {"agree": 62, "disagree": 0, "too_close_to_tell": 4}, "mean_difference": -0.128, "mean_absolute_difference_as_percent_of_the_mean_size": 10.0, "mean_absolute_difference_in_changes_between_members_as_percent_of_their_mean_size": 14.8}}}, {"quantity": "log₁₀ of a lone interstitial's diffusivity in m²/s, in the fastest direction at 400 °C, by transition-state theory with the guest's own vibrations", "methods_and_checks": [{"for": ["H"], "about": "Calculated in VASP, in an ideal crystal, at r²SCAN's structures, which began from learned potentials' searches. The other methods are single points. A check against measurements of hydrogen in metals missed our marks for the activation energies."}, {"for": ["He", "F", "P", "S", "Cl", "Ar", "Br"], "about": "Calculated in VASP, in an ideal crystal, at r²SCAN's structures, which began from learned potentials' searches. The other methods are single points. We found no sound measurement for this sort of guest and host, so these values are unchecked."}, {"for": ["B", "C", "N", "O"], "about": "Calculated in VASP, in an ideal crystal, at r²SCAN's structures, which began from learned potentials' searches. The other methods are single points. A check against measurements of B, C, N or O in metals missed our marks for the diffusivities."}], "members": [{"member": "H", "r²SCAN": -10.4, "r²SCAN+rVV10": -10.5, "PBEsol": -10.4, "RPBE": -9.8}, {"member": "He", "r²SCAN": -7.7, "r²SCAN+rVV10": -7.8, "PBEsol": -7.7, "RPBE": -7.4}, {"member": "B", "r²SCAN": -15.2, "r²SCAN+rVV10": -15.2, "PBEsol": -13.6, "RPBE": -14.8}, {"member": "C", "r²SCAN": -20.7, "r²SCAN+rVV10": -20.8, "PBEsol": -18.9, "RPBE": -19.7}, {"member": "N", "r²SCAN": -24.2, "r²SCAN+rVV10": -24.4, "PBEsol": -23.2, "RPBE": -22.7}, {"member": "O", "r²SCAN": -22.9, "r²SCAN+rVV10": -23.3, "PBEsol": -22.5, "RPBE": -20.5}, {"member": "F", "r²SCAN": -17.4, "r²SCAN+rVV10": -17.8, "PBEsol": -16.2, "RPBE": -15.3}, {"member": "P", "note": "With vacancies in equilibrium, r²SCAN has only about 10^-6 of the guests as interstitials at 400 °C.", "r²SCAN": -11.3, "r²SCAN+rVV10": -11.1, "PBEsol": -9.2, "RPBE": -11.4}, {"member": "S", "r²SCAN": -14.6, "r²SCAN+rVV10": -14.6, "PBEsol": -13.1, "RPBE": -14.2}, {"member": "Cl", "r²SCAN": -15.7, "r²SCAN+rVV10": -15.8, "PBEsol": -14.4, "RPBE": -15.0}, {"member": "Ar", "note": "With vacancies in equilibrium, r²SCAN has only about 10^-4 of the guests as interstitials at 400 °C.", "r²SCAN": -12.6, "r²SCAN+rVV10": -12.9, "PBEsol": -12.0, "RPBE": -11.3}, {"member": "Br", "note": "With vacancies in equilibrium, r²SCAN has only about 10^-4 of the guests as interstitials at 400 °C. Its own record lists a doubt.", "r²SCAN": -11.1, "r²SCAN+rVV10": -11.0, "PBEsol": -9.9, "RPBE": -10.8}], "agreement": {"margin": 0.3, "all methods": {"on_each_member's_sign": {"agree": 12, "disagree": 0}, "on_each_pair's_order": {"agree": 60, "disagree": 3, "too_close_to_tell": 3}}, "r²SCAN+rVV10 against r²SCAN": {"on_each_member's_sign": {"agree": 12, "disagree": 0}, "on_each_pair's_order": {"agree": 65, "disagree": 0, "too_close_to_tell": 1}, "mean_difference": -0.117, "mean_absolute_difference_as_percent_of_the_mean_size": 1.1, "mean_absolute_difference_in_changes_between_members_as_percent_of_their_mean_size": 3.5}, "PBEsol against r²SCAN": {"on_each_member's_sign": {"agree": 12, "disagree": 0}, "on_each_pair's_order": {"agree": 63, "disagree": 2, "too_close_to_tell": 1}, "mean_difference": 1.06, "mean_absolute_difference_as_percent_of_the_mean_size": 6.9, "mean_absolute_difference_in_changes_between_members_as_percent_of_their_mean_size": 13.2}, "RPBE against r²SCAN": {"on_each_member's_sign": {"agree": 12, "disagree": 0}, "on_each_pair's_order": {"agree": 62, "disagree": 0, "too_close_to_tell": 4}, "mean_difference": 0.908, "mean_absolute_difference_as_percent_of_the_mean_size": 6.0, "mean_absolute_difference_in_changes_between_members_as_percent_of_their_mean_size": 14.6}}}]}